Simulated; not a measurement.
{"formula": "Cs3KF4", "space_group": "Cmmm", "property": "band gap", "method": {"name": "HSE06, without phonons or spin–orbit coupling, but for the values that name the coupling", "program": "dft"}, "notes": ["Coordinates of k are in the reciprocal axes of the conventional cell."], "values": {"band_gap_eV": 7.17, "gap_type": "indirect", "valence_top_at": "zone-boundary point k = (0, 0, 0.5)", "conduction_bottom_at": "Γ", "least_direct_gap_eV": 7.27, "least_direct_gap_at": "Γ", "band_gap_with_spin_orbit_eV": 7.1}, "structure": {"cell": {"a": 8.298, "b": 11.701, "c": 4.138}, "sites": [["Cs", "2a", 0, 0, 0], ["Cs", "4f", 0.25, 0.25, 0.5], ["K", "2b", 0.5, 0, 0], ["F", "4h", 0.2685, 0, 0.5], ["F", "4i", 0, 0.2627, 0]], "relaxed_in": "r²SCAN", "starting_structure": "a calculated one from the Alexandria database"}, "ground_state": {"method": "r²SCAN", "program": "dft", "energy_above_hull_meV_per_atom": 25, "band_gap_eV": 6.04, "magnetic_order": "none"}, "notes_on_the_results": {"notes": ["The gap with spin–orbit coupling is HSE06's, less the 0.07 eV that the coupling takes from the gap in r²SCAN on this structure."], "on_the_method": {"known_error": "In our tests on 19 halides to which it gave over 6 eV, HSE06 was 2 eV narrower than the measured gap on average."}}, "run_times": {"this_property": ["HSE06 single point with band energies (8 atoms, 45 k-points, bands at 5 k-points): 12 s on 16 vCPUs (Intel Xeon).", "r²SCAN+SOC single point with band energies (8 atoms, 54 k-points, with a search for the band edges over many further k-points): 8 s on 16 vCPUs (Intel Xeon).", "Together these used 5.3 vCPU-minutes.", "Of these, the runs added for a study of the band edges with spin–orbit coupling (methods run: r²SCAN+SOC) used 2.1 vCPU-minutes.", "A calculation may also rest on runs that weren't added for it."]}}